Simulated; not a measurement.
{"series": "Loss of OEt from MCl3(OEt) as a radical, in the gas", "what_changes": "the central atom, M", "about": "These values are gathered from the members' own records, and the series may have further members that aren't given here. A pair of members is compared in the methods that have both. The methods disagree on it if two put it in opposite orders, each by more than any stated margin, and it's otherwise too close to tell if one is within that margin. Signs are counted likewise. A percentage is null where the mean size is within the margin. Agreement between methods doesn't show that they're right.", "quantities": [{"quantity": "the reaction's enthalpy at 298 K, in kJ/mol", "methods_and_checks": [{"for": ["TiCl3(OEt)", "ZrCl3(OEt)", "HfCl3(OEt)", "VCl3(OEt)"], "about": "Single points, in Gaussian bases, on PBE0-D3(BJ) structures, with shared vibrational and spin–orbit terms. CCSD(T) is in a triple-zeta basis, with MP2's correction to quadruple zeta. A member may never have been made. The check that follows covers only the members that are marked as within it. On 30 measured transition metals' bond enthalpies (nearly all to F, Cl or methyl, and none of them to Zr or Hf), ωB97M-V is off by a mean of 18 kJ/mol (4.8%), and passes the marks that were set beforehand."}, {"for": ["GeCl3(OEt)", "SnCl3(OEt)"], "about": "Single points, in Gaussian bases, on PBE0-D3(BJ) structures, with shared vibrational and spin–orbit terms. CCSD(T) is in a triple-zeta basis, with MP2's correction to quadruple zeta. A member may never have been made. The check that follows covers only the members that are marked as within it. On 36 measured main-group bond enthalpies (nearly all to H, halogens or alkyls, and none of them to Ga or In), ωB97M-V is off by a mean of 10 kJ/mol (3.1%), and passes the marks that were set beforehand."}], "members": [{"member": "TiCl3(OEt)", "note": "ωB97M-V's reaction energy is 42 kJ/mol below CCSD(T)'s 428 (both electronic), so the main value is unsure.", "ωB97M-V": 370.4, "PBE0-D3(BJ)": 376.4, "r²SCAN-D4": 403.5, "ωB97M(2)": 406.1, "CCSD(T)": 412.4}, {"member": "ZrCl3(OEt)", "ωB97M-V": 480.6, "PBE0-D3(BJ)": 468.9, "r²SCAN-D4": 468.6, "ωB97M(2)": 491.1, "CCSD(T)": 495.2}, {"member": "HfCl3(OEt)", "ωB97M-V": 508.2, "PBE0-D3(BJ)": 493.2, "r²SCAN-D4": 492.8, "ωB97M(2)": 519.0, "CCSD(T)": 529.3}, {"member": "VCl3(OEt)", "note": "ωB97M-V's reaction energy is 42 kJ/mol below CCSD(T)'s 354 (both electronic), so the main value is unsure. The DFT code warned of VCl3 in CCSD(T) (reference not lowest), so that method's value is less sure.", "ωB97M-V": 297.1, "PBE0-D3(BJ)": 302.3, "r²SCAN-D4": 338.6, "ωB97M(2)": 346.5, "CCSD(T)": 339.0}, {"member": "GeCl3(OEt)", "ωB97M-V": 349.6, "PBE0-D3(BJ)": 333.0, "r²SCAN-D4": 327.4, "ωB97M(2)": 369.4, "CCSD(T)": 374.1}, {"member": "SnCl3(OEt)", "ωB97M-V": 298.0, "PBE0-D3(BJ)": 279.5, "r²SCAN-D4": 275.4, "ωB97M(2)": 313.0, "CCSD(T)": 315.0}], "agreement": {"margin": 4.0, "all methods": {"on_each_member's_sign": {"agree": 6, "disagree": 0}, "on_each_pair's_order": {"agree": 13, "disagree": 1, "too_close_to_tell": 1}}, "PBE0-D3(BJ) against ωB97M-V": {"on_each_member's_sign": {"agree": 6, "disagree": 0}, "on_each_pair's_order": {"agree": 14, "disagree": 0, "too_close_to_tell": 1}, "mean_difference": -8.43, "mean_absolute_difference_as_percent_of_the_mean_size": 3.2, "mean_absolute_difference_in_changes_between_members_as_percent_of_their_mean_size": 11.8}, "r²SCAN-D4 against ωB97M-V": {"on_each_member's_sign": {"agree": 6, "disagree": 0}, "on_each_pair's_order": {"agree": 13, "disagree": 1, "too_close_to_tell": 1}, "mean_difference": 0.4, "mean_absolute_difference_as_percent_of_the_mean_size": 6.4, "mean_absolute_difference_in_changes_between_members_as_percent_of_their_mean_size": 30.2}, "ωB97M(2) against ωB97M-V": {"on_each_member's_sign": {"agree": 6, "disagree": 0}, "on_each_pair's_order": {"agree": 14, "disagree": 0, "too_close_to_tell": 1}, "mean_difference": 23.5, "mean_absolute_difference_as_percent_of_the_mean_size": 6.1, "mean_absolute_difference_in_changes_between_members_as_percent_of_their_mean_size": 16.9}, "CCSD(T) against ωB97M-V": {"on_each_member's_sign": {"agree": 6, "disagree": 0}, "on_each_pair's_order": {"agree": 14, "disagree": 0, "too_close_to_tell": 1}, "mean_difference": 26.8, "mean_absolute_difference_as_percent_of_the_mean_size": 7.0, "mean_absolute_difference_in_changes_between_members_as_percent_of_their_mean_size": 13.2}}}, {"quantity": "the length of the bond that breaks, in Å", "methods_and_checks": ["Relaxed in PBE0-D3(BJ), in the DFT code. On 33 measured gas-phase bond lengths, PBE0-D3(BJ) is off by a mean of 0.009 Å (0.5%), and passes the marks that were set beforehand."], "members": [{"member": "TiCl3(OEt)", "PBE0-D3(BJ)": 1.716}, {"member": "ZrCl3(OEt)", "PBE0-D3(BJ)": 1.861}, {"member": "HfCl3(OEt)", "PBE0-D3(BJ)": 1.858}, {"member": "VCl3(OEt)", "PBE0-D3(BJ)": 1.707}, {"member": "GeCl3(OEt)", "PBE0-D3(BJ)": 1.736}, {"member": "SnCl3(OEt)", "PBE0-D3(BJ)": 1.933}]}]}